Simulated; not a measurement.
{"formula": "Mg2FeTaO6", "space_group": "R3", "property": "band gap and magnetic moments under pressure", "method": {"name": "r²SCAN+U (U = 2.5 eV on Fe), from cells of slightly less and more volume with the shape and atoms relaxed, at 0 K", "program": "dft", "known_error": "In our tests of r²SCAN on nine mostly stiff crystals without moments, the gap's dE/d ln V was on average 1.0 eV from the measured one and its dE/dP 7 meV per GPa, though a soft crystal's error per GPa can be many times that, and those tests say nothing of a magnet's slopes."}, "notes": ["The slopes leave out spin–orbit coupling, which can change them.", "The remaining notes are on the crystal's structure and ground state.", "In our tests on oxides, the gap in r²SCAN with a U missed measured ones by 0.5 eV on average, and was about as often too wide as too narrow.", "r²SCAN+U can choose the wrong magnetic order, or give one to a crystal that really has none."], "structure": {"cell": {"a": 5.14, "c": 13.881}, "sites": [["Mg", "3a", 0, 0, 0], ["Mg", "3a", 0, 0, 0.4987], ["Fe", "3a", 0, 0, 0.7129], ["Ta", "3a", 0, 0, 0.2084], ["O", "9b", 0.0373, 0.348, 0.2726], ["O", "9b", 0.042, 0.6832, 0.7746]], "relaxed_in": "r²SCAN+U (U = 2.5 eV on Fe)", "starting_structure": "a calculated one from the Alexandria database"}, "values": {"gap_slope_with_pressure_meV_per_GPa": 6.0, "gap_slope_with_log_volume_eV": -1.07, "least_direct_gap_slope_with_log_volume_eV": -1.29, "log_moment_slope_with_log_volume": 0.04, "hydrostatic_bulk_modulus_GPa": 179}, "ground_state": {"method": "r²SCAN+U", "program": "dft", "energy_above_hull_meV_per_atom": 29, "band_gap_eV": 2.96, "band_gap_with_spin_orbit_eV": 2.92, "magnetic_order": "antiferromagnetic"}, "notes_on_the_results": {"notes": ["With 2% less and more volume (steps of 0.02 in ln V), and the shape and atoms relaxed, in the same magnetic order, the pressure changes by +3.75 and −3.41 GPa, which is a bulk modulus of 179 GPa. Each 1% of volume changes a by 0.30% and c by 0.39%.", "The r²SCAN+U gap changes by +20 meV when squeezed and by −23 meV when stretched, so dE/d ln V is −1.07 eV and dE/dP is 6.0 meV per GPa.", "The least direct gap changes by +24 meV when squeezed and by −27 meV when stretched, so its dE/d ln V is −1.29 eV and its dE/dP is 7.2 meV per GPa.", "The integral of the spin density's size, which is 0.50 μB per atom, changes by −0.09% when squeezed and by +0.09% when stretched, so d ln m/d ln V is 0.04."]}, "run_times": {"this_property": ["r²SCAN+U relaxation in a fixed cell, 5 runs (20 atoms, 242 k-points, spin-polarised): from 32 s (6 steps) to 50 s (5 steps) on 16 vCPUs, summing to 3.4 min.", "r²SCAN+U single point with band energies, 3 runs (20 atoms, 242 k-points, spin-polarised): from 16 s (bands at 36 k-points) to 22 s (bands at 30 k-points) on 16 vCPUs (AMD EPYC), summing to 60 s.", "Together these used 70 vCPU-minutes."]}}